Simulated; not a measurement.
{"formula": "TeSe", "space_group": "P1", "property": "point defect", "of": {"defect": "I on Se's site", "site": ["Se", "1a", 0.504, 0.23, 0.6816]}, "method": {"name": "HSE06 supercell at one k-point, with the atoms held where r²SCAN+rVV10 left them after a search in PBEsol, and corrected for its size", "program": "VASP 6.6.1, with our DFT code for the band gap and the permittivities, our DFT code for the step to the valence-band top, and pydefect 0.10.1 for the correction", "known_error": "Twenty donors' levels were 0.13 eV from measured ones on average, but the eight deeper than 0.1 eV were 0.3 off and the worst 1.2. Any check of this hybrid's levels against measurement, here or in the notes, used r²SCAN's step from the supercell's highest filled level to the valence-band top. None was repeated with the hybrid's own step, which is used here. That step is calculated in our DFT code, and is taken to be the same in VASP."}, "notes": ["Charges from +1 to −1 were calculated, in a supercell of 48 atoms whose images lie 11.5 Å apart. There, at one mean-value k-point, away from Γ, VASP relaxed 13 defect structures with PBEsol, and then, with r²SCAN+rVV10, the best at each charge that the defect held. A relaxation stops, often at its first step in the second functional, once it is predicted to gain under 4 meV more in the first or 8 meV in the second, and that gain is counted. One that runs out of steps may have up to 50 meV left. The size correction (after Kumagai and Oba) uses a static permittivity of 19 to 31 by axis. Of three sites it is on the one that is lowest at a charge of +1, by 0.12 and 0.20 eV in PBEsol. Its other charges were started only there, and on another site its levels may differ.", "Only the nearest neighbours are listed, so longer bonds may be left out.", "The remaining notes are on the crystal's structure and ground state.", "Without spin–orbit coupling, a narrow gap in r²SCAN+rVV10 of a compound of Sb, Te, Hg or Tl can be too wide as well as too narrow.", "With spin–orbit coupling a gap in r²SCAN+rVV10 is usually too narrow, so it needn't be nearer the real one than the gap without."], "caution": "Some of these results are doubtful; see the notes after them.", "structure": {"cell": {"a": 4.314, "b": 4.361, "c": 10.986, "alpha": 89.07, "beta": 89.46, "gamma": 61.12}, "sites": [["Te", "1a", 0, 0, 0], ["Te", "1a", 0.0043, 0.9924, 0.5149], ["Te", "1a", 0.7362, 0.7229, 0.336], ["Se", "1a", 0.5047, 0.2229, 0.1666], ["Se", "1a", 0.504, 0.23, 0.6816], ["Se", "1a", 0.7339, 0.7725, 0.8357]], "relaxed_in": "r²SCAN+rVV10", "starting_structure": "a calculated one from the Materials Project"}, "values": {"host_band_gap_eV": 1.02, "stable_charges": [1, 0, -1], "transition_levels": [{"charges": "+1/0", "above_valence_band_eV": 0.86, "below_conduction_band_eV": 0.16}, {"charges": "0/-1", "above_valence_band_eV": 0.96, "below_conduction_band_eV": 0.06}]}, "ground_state": {"method": "r²SCAN+rVV10", "program": "our DFT code", "energy_above_hull_meV_per_atom": 2, "magnetic_order": "none"}, "notes_on_the_results": {"notes": ["VASP then ran HSE06 on three of the defect's structures and on the perfect cell, with the atoms held. Those are the states that were stable in r²SCAN or might become so, and the hybrid hasn't tested any other charge. The valence-band top is the perfect cell's highest level, moved by HSE06's own step from its k-point to the true top, and the gap of 1.0 eV is HSE06's by our DFT code. These values leave out spin–orbit coupling, which narrows the ground state's gap by 0.14 eV. The step from the perfect cell's highest filled level to the valence-band top is 0.41 eV, by two HSE06 runs in our DFT code on r²SCAN+rVV10's structures: the perfect supercell at its one k-point, and the crystal's own cell on a k-mesh. Having only one k-point shifts that level, usually downwards through the exact exchange, and counting the step from it cancels that error.", "As the Fermi level rises through the gap, the defect's charge goes from +1 to 0, then −1. (+1/0) lies 0.86 eV above the valence-band top and 0.16 eV below the conduction-band bottom. (0/−1) lies 0.96 eV above the valence-band top and 0.06 eV below the conduction-band bottom.", "Counting from the valence-band top, the study from r²SCAN+rVV10's energies, in the same gap, has (+1/−1) at 0.84 eV.", "At a charge of +1, it has 1 Se at 2.89 Å and 2 Te at 3.06 to 3.48 Å, where Se had 1 Se at 2.42 Å and 2 Te at 2.63 to 3.37 Å. At a charge of 0, with one unpaired electron and 49% of the atoms' spin on one Se, it has 3 Te at 2.93 to 3.55 Å and 3 Se at 3.16 to 3.55 Å, where Se had 3 Se at 2.42 to 3.45 Å and 3 Te at 2.63 to 3.47 Å. At a charge of −1, it has 2 Te at 2.89 to 3.38 Å and 2 Se at 3.38 to 3.49 Å, where Se had 2 Se at 2.42 to 3.45 Å and 2 Te at 2.63 to 3.37 Å, and one Se atom has moved 1.0 Å away from the defect's site.", "The charge 0 is stable by only 0.05 eV, which is within this method's error, so it may not be stable at all. The level (0/−1) lies so near the conduction-band bottom that the charge −1 may not be stable."]}, "run_times": {"this_property": ["Our DFT code, r²SCAN single point, 2 runs (6 atoms): 10 s (50 k-points) and 26 s (252 k-points) on 4 vCPUs (Intel Xeon).", "Our DFT code, r²SCAN single point with band energies, 5 runs (6 atoms): from 14 s (140 k-points, bands at 15 k-points) to 56 s (140 k-points, bands at 370 k-points) on 4 vCPUs, summing to 2.3 min.", "Our DFT code, r²SCAN single point with band energies (6 atoms, 140 k-points, bands at 15 k-points): 5 s on 16 vCPUs (AMD EPYC).", "Our DFT code, HSE06 single point with band energies (6 atoms, 96 k-points, bands at 7 k-points): 4.0 min on 16 vCPUs (AMD EPYC).", "Our DFT code, r²SCAN DFPT Γ-point phonons, permittivity and Born charges with their ground state (6 atoms, 252 k-points, further k-points of its own for the field's response): 3.2 min on 16 vCPUs (AMD EPYC).", "pydefect, finite-size charge corrections, 14 runs: 2 to 3 s each on 4 vCPUs (AMD EPYC), summing to 30 s.", "Our DFT code, HSE06 single point of the perfect supercell for the step to the valence-band top (48 atoms, 1 k-point): 54 s on 16 vCPUs (Intel Xeon).", "Our DFT code, HSE06 single point with band edges for the step to the valence-band top (6 atoms, 147 k-points): 61 s on 16 vCPUs (Intel Xeon).", "Its runs, timed or not, include those on the perfect crystal, and the semilocal search for the defect's structures."]}}